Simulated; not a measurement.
{"formula": "CrTa3S6", "space_group": "P6_322", "property": "plasma frequency and Fermi velocity", "method": {"name": "r²SCAN", "program": "The DFT code and BoltzTraP2 26.3.1", "known_error": "In our tests on 28 metals, its plasma frequencies missed the measured ones by 13% in the median and were mostly too high, most of all in the magnets Fe and FeSn, at 1.7 and 2.6 times the measured."}, "notes": ["BoltzTraP2 interpolated the bands from 150 irreducible k-points. The sums over the Fermi surface are at 300 K, without spin–orbit coupling. The plasma frequency is Drude's, unscreened. All electrons are taken to have one mean free path λ, which isn't calculated. Correlations that make electrons heavier are left out.", "These are the figures of the magnetic order that is given, and can change much with that order.", "The remaining notes are on the crystal's structure and ground state.", "Without a U, r²SCAN can turn an insulating sulfide or selenide with moments into a metal, as r²SCAN did GaV₄S₈ in our tests, though most such metals had no gap in HSE06 either.", "r²SCAN can give a metal moments that are too large, or that the real one lacks, and can choose the wrong order."], "caution": "Some of these results are doubtful; see the notes after them.", "values": {"plasma_frequency_eV": 1.13, "rms_fermi_velocity_1e5_m_per_s": 2.29, "resistivity_times_mean_free_path_1e-16_ohm_m2": 101, "lowest_plasma_frequency_eV": 1.05, "highest_plasma_frequency_eV": 1.28, "resistivity_times_mean_free_path_along_best_axis_1e-16_ohm_m2": 80.6, "resistivity_times_mean_free_path_along_worst_axis_1e-16_ohm_m2": 115, "spin_polarisation_of_current_percent": 48}, "structure": {"cell": {"a": 5.752, "c": 12.262}, "sites": [["Cr", "2c", "1/3", "2/3", 0.25], ["Ta", "2a", 0, 0, 0], ["Ta", "4f", "1/3", "2/3", 0.5032], ["S", "12i", 0.0017, 0.3334, 0.1282]], "relaxed_in": "r²SCAN", "starting_structure": "a calculated one from the Materials Project"}, "ground_state": {"method": "r²SCAN", "program": "dft", "energy_above_hull_meV_per_atom": 0, "magnetic_order": "ferromagnetic"}, "notes_on_the_results": {"notes": ["The plasma frequency is 1.05 eV in the ab plane and 1.28 along c, with a root mean square of 1.13.", "The resistivity times λ is 115 × 10⁻¹⁶ Ω m² in the ab plane and 80.6 along c, with a harmonic mean of 101.", "The mean plasma frequency is 0.97 eV for the majority spin and 0.58 eV for the minority spin, which add in squares. In these sums the two spins have 0.15 and 0.01 states per eV and atom, with root-mean-square velocities of 2.03 and 4.81 × 10⁵ m/s. With one relaxation time, the current's spin polarisation is 48%, in favour of the majority spin.", "In this method it has few carriers, whose number rests on a slight overlap of the bands, so these figures are only rough."]}, "run_times": {"this_property": ["r²SCAN single point with band energies, 5 runs (20 atoms, 324 k-points, spin-polarised): from 28 s (bands at 30 k-points) to 2.5 min (bands at 320 k-points) on 16 vCPUs (AMD EPYC), summing to 6.9 min.", "BoltzTraP2, band interpolation and Boltzmann transport, 3 runs (20 atoms, 12 bands): from 3 s (30 irreducible k-points) to 3 s (150 irreducible k-points) on 4 vCPUs (Intel Xeon), summing to 9 s.", "Together these used 1.8 vCPU-hours."]}}